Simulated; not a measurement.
{"formula": "Cu4SnGe", "space_group": "Cmcm", "property": "plasma frequency and Fermi velocity", "method": {"name": "r²SCAN", "program": "The DFT code and BoltzTraP2 26.3.1", "known_error": "In our tests on 28 metals, its plasma frequencies missed the measured ones by 13% in the median and were mostly too high, most of all in the magnets Fe and FeSn, at 1.7 and 2.6 times the measured."}, "notes": ["BoltzTraP2 interpolated the bands from 1347 irreducible k-points. The sums over the Fermi surface are at 300 K, without spin–orbit coupling. The plasma frequency is Drude's, unscreened. All electrons are taken to have one mean free path λ, which isn't calculated. Correlations that make electrons heavier are left out.", "The remaining notes are on the crystal's structure and ground state.", "r²SCAN puts grey tin, the reference for Sn, about 0.1 eV per atom too far below white tin, the metal (against the real difference in Mehl et al., arXiv:2010.07168). So a metal's formation energy can be about 0.1 eV too high for each Sn atom, as our fit to measured intermetallics also finds, with a wide scatter. That changes its energy above the hull only where elemental Sn is a competing phase."], "values": {"plasma_frequency_eV": 6.54, "rms_fermi_velocity_1e5_m_per_s": 8.69, "resistivity_times_mean_free_path_1e-16_ohm_m2": 10.5, "lowest_plasma_frequency_eV": 5.44, "highest_plasma_frequency_eV": 7.33, "resistivity_times_mean_free_path_along_best_axis_1e-16_ohm_m2": 8.8, "resistivity_times_mean_free_path_along_worst_axis_1e-16_ohm_m2": 14.2}, "structure": {"cell": {"a": 3.79, "b": 17.827, "c": 5.113}, "sites": [["Cu", "4a", 0, 0, 0], ["Cu", "4c", 0, 0.4264, 0.25], ["Cu", "8f", 0, 0.1423, 0.5001], ["Sn", "4c", 0, 0.2728, 0.25], ["Ge", "4c", 0, 0.5722, 0.25]], "relaxed_in": "r²SCAN", "starting_structure": "a calculated one from the Alexandria database"}, "ground_state": {"method": "r²SCAN", "program": "dft", "energy_above_hull_meV_per_atom": 34, "magnetic_order": "none"}, "notes_on_the_results": {"notes": ["The plasma frequency is 7.33 eV along a, 6.71 along c and 5.44 along b, with a root mean square of 6.54. On their own k-mesh, these sums have 0.31 states per eV and atom at the Fermi level.", "The resistivity times λ is 8.80 × 10⁻¹⁶ Ω m² along a, 9.94 along c and 14.2 along b, with a harmonic mean of 10.5."]}, "run_times": {"this_property": ["r²SCAN single point with band energies, 8 runs (12 atoms, 288 k-points): from 12 s (bands at 96 k-points) to 28 s (bands at 320 k-points) on 16 vCPUs, summing to 3.0 min.", "BoltzTraP2, band interpolation and Boltzmann transport, 4 runs (12 atoms, 7 bands): from 14 s (96 irreducible k-points) to 23 s (1,347 irreducible k-points) on 4 vCPUs (AMD EPYC), summing to 74 s.", "Together these used 53 vCPU-minutes."]}}